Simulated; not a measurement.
{"formula": "K2PdO2", "space_group": "Immm", "property": "orbital make-up of the electronic states", "method": {"name": "r²SCAN, with Löwdin's projections of the states", "program": "our DFT code", "known_error": "In our tests on 61 crystals, our DFT code and VASP agreed within 0.05 eV on a centre and 1 point on a share nine times in ten, but another choice of orbitals often changes a share by 10 to 60% of itself, and typically moves a centre by 0.1 eV, or by 0.3 for an early metal's d and 0.7 for a metal's p."}, "notes": ["Our DFT code projects the states on free atoms' orbitals, made orthogonal by Löwdin's method, and our own script averages over energy, so counts and shares are approximate.", "A shell's centre is the mean energy of the middle 80% of its filled states, over all its element's atoms, and its marks are the means around their 10% and 90% points. Its count includes its share of the bonds, so a formally empty shell has one too.", "What a shell has below the lowest energy that is counted, as in the 2s bands of N, O and F, is left out, so its count can be short.", "Energies are from the valence-band top, and states are counted down to −12 eV, or −17 for K 3p. A shell may have gaps between its marks, so its centre is a mean and needn't be a level. Weight in a distant band can pull a mark far out, and the centre too.", "The shares of the highest filled and the lowest empty state are means over any states that are degenerate with them. Those within 0.3 eV can differ, since a flatter band nearby can outweigh that state.", "The rest of the states lies in shells that aren't named, such as most elements' outer s, or in no orbital, as between the atoms. Most metals' empty p shells aren't projected on, so their neighbours' counts and shares take in part of that weight.", "The remaining notes are on the crystal's structure and ground state.", "In our tests on compounds of Rh, Ir, Pd, Pt or Au with oxygen or a halogen, the gap in r²SCAN was typically 30 to 50% narrower than HSE06's, which may itself be too wide."], "structure": {"cell": {"a": 3.133, "b": 6.045, "c": 8.5}, "sites": [["K", "4i", 0, 0, 0.3245], ["Pd", "2b", 0, 0.5, 0.5], ["O", "4g", 0, 0.2208, 0]], "relaxed_in": "r²SCAN", "starting_structure": "a calculated one from the Materials Project"}, "values": {"filled_shells": {"K 3p": {"electrons_per_atom": 5.9, "centre_eV": -13.99, "lower_mark_eV": -14.5, "upper_mark_eV": -13.6}, "Pd 4d": {"electrons_per_atom": 8.6, "centre_eV": -2.46, "lower_mark_eV": -5.0, "upper_mark_eV": -0.6}, "O 2p": {"electrons_per_atom": 5.1, "centre_eV": -2.92, "lower_mark_eV": -5.0, "upper_mark_eV": -0.6}}, "shares_within_0.3_eV_of_the_valence_band_top_percent": {"O 2p": 51, "Pd 4d": 45, "the rest": 4}, "shares_within_0.3_eV_of_the_conduction_band_bottom_percent": {"Pd 4d": 50, "O 2p": 38, "the rest": 11}, "shares_of_the_highest_filled_state_percent": {"O 2p": 55, "Pd 4d": 42, "the rest": 3}, "shares_of_the_lowest_empty_state_percent": {"Pd 4d": 52, "O 2p": 35, "the rest": 13}}, "ground_state": {"method": "r²SCAN", "program": "our DFT code", "energy_above_hull_meV_per_atom": 0, "magnetic_order": "none"}, "notes_on_the_results": {"notes": ["The highest energy at which K 3p holds most of the states is −13.42 eV, and the next band begins 7.75 eV above that."]}, "run_times": {"this_property": ["Our DFT code, r²SCAN single point with density of states (5 atoms, 9×9×9 k-mesh, 20×20×20 k-mesh for the density of states): 12 s on 16 vCPUs (AMD EPYC)."]}}